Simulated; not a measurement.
{"formula": "TiTa3C4", "space_group": "Pm-3m", "property": "electron–phonon coupling and superconductivity", "method": {"name": "Harmonic phonons and their coupling to the electrons by linear response in PBEsol, with spin–orbit coupling, and then the isotropic Eliashberg equations, with an assumed μ* of 0.13, the conventional value (arXiv:cond-mat/9604124), which we take at the phonons' root mean square energy", "program": "dft", "known_error": "In our tests on 11 heavy superconductors it gave 0.4 to 3.4 times the measured transition temperatures, and typically 0.8 times."}, "notes": ["The mesh of phonons stands for a supercell 13 Å wide. The electrons' smearing of 0.4 eV, with which the phonons were calculated, can hide a weak charge-density wave. For the sums over the Fermi surface, the phonons and their coupling were interpolated onto a much denser mesh.", "Our own script gets the gap at 0 K, which is Δ and not 2Δ, from the isotropic transition by Mitrović's fit, the coherence length from that gap, and the penetration depth from λ and the plasma energy, as means over directions for a crystal without defects.", "It's in PBEsol since the DFT code's linear response in r²SCAN doesn't take spin–orbit coupling."], "caution": "Some of these results are doubtful; see the notes after them.", "values": {"electron_phonon_coupling_lambda": 0.62, "lambda_by_the_element_that_moves": {"Ti": 0.1, "Ta": 0.34, "C": 0.18}, "three_lowest_branches_share_of_lambda_percent": 22, "most_strongly_coupled_share_of_the_zone_that_gives_half_of_lambda_percent": 36, "superconducting_temperature_K": 5.1, "superconducting_temperature_at_other_mu_star_K": {"0.10": 7.4, "0.16": 3.3}, "superconducting_temperature_anisotropic_K": 5.3, "superconducting_temperature_by_mcmillans_formula_K": 6.1, "superconducting_temperature_by_allen_and_dynes_formula_K": 6.2, "superconducting_gap_meV": 0.78, "gap_spread_percent": 32, "london_penetration_depth_nm": 35, "coherence_length_nm": 140, "sommerfeld_coefficient_with_phonon_enhancement_mJ_per_K2_per_mol_of_formula_units": 9.4, "states_of_both_spins_at_fermi_level_per_eV_per_atom": 0.31, "plasma_energy_eV": 7.1, "root_mean_square_fermi_speed_1e6_m_per_s": 0.82, "coupling_weighted_logarithmic_mean_phonon_energy_meV": 29, "coupling_weighted_root_mean_square_phonon_energy_meV": 45, "lambda_times_mean_square_phonon_energy_meV2": 1300, "phonon_energy_below_which_half_of_lambda_lies_meV": 21, "highest_phonon_energy_meV": 90}, "structure": {"cell": {"a": 4.433}, "sites": [["Ti", "1a", 0, 0, 0], ["Ta", "3c", 0, 0.5, 0.5], ["C", "1b", 0.5, 0.5, 0.5], ["C", "3d", 0.5, 0, 0]], "relaxed_in": "r²SCAN", "starting_structure": "a calculated one from the Alexandria database"}, "ground_state": {"method": "r²SCAN", "program": "dft", "energy_above_hull_meV_per_atom": 1, "magnetic_order": "none"}, "notes_on_the_results": {"notes": ["The values aren't for the structure given, but for the one to which it relaxes again in PBEsol without spin–orbit coupling, where its volume is 1.6% smaller.", "The anisotropic transition temperature is from equations that let the gap vary over the Fermi surface, and follow the density of states away from the Fermi level. At a quarter of that temperature, the middle 90% of the states at the Fermi level have gaps of 0.66 to 0.92 meV, a spread of 32% of their mean.", "With an eighth of the points on the mesh for the Fermi surface, λ comes out 5% higher, and the transition 0.9 K higher. The full mesh's density of states is within 3% of the converged one. The phonons' own mesh wasn't refined. The phonons were calculated directly at none of the wavevectors that would double the primitive cell, so an instability there could be missed."]}, "run_times": {"this_property": ["PBEsol single point, 2 runs (8 atoms): 4 s (5×5×5 k-mesh) and 6 s (11×11×11 k-mesh) on 4 vCPUs (AMD EPYC).", "PBEsol relaxation (8 atoms, 500 k-points, 5 steps): 5 s on 4 vCPUs (AMD EPYC).", "PBEsol+SOC DFPT electron–phonon coupling with its ground state, Boltzmann resistivity and Eliashberg equations (8 atoms, 9×9×9 k-mesh, 3×3×3 q-mesh, 20×20×20 fine k- and q-mesh): 2.2 h on 60 vCPUs (Intel Xeon).", "Together these used 130 vCPU-hours."]}}